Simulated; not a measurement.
{"material": "GaN with Mg on 8.33% of the cation sites and Si on 8.33% of the cation sites, as a (0001) film at -2% biaxial strain", "series": ["GaN with 4 Mg on cation sites and 4 X on cation sites, in a cell of 48 formula units, as a film at -2% strain: the element X changes", "GaN with 4 Mg on cation sites and 4 Si on cation sites, in a cell of 48 formula units, as a film: the strain changes", "GaN with 4 X on cation sites and 4 Si on cation sites, in a cell of 48 formula units, as a film at -2% strain: the element X changes", "GaN with n Mg on cation sites and n Si on cation sites, in a cell of 48 formula units, as a film at -2% strain: the number n changes"], "method": "Plane-wave PAW DFT in our DFT code, with static nuclei, in a neutral periodic cell of 48 formula units, Ga40Mg4Si4N48. Structures were searched with the learned potential PET-MAD, which also proposed the steps, and relaxed on r²SCAN+rVV10's forces at the k-point (¼, ¼, ¼). Values in r²SCAN, PBEsol and LDA are each relaxed again in that functional, on its own lattice, and HSE06's are single points on the r²SCAN+rVV10 structures. Energies, gaps and charges are taken on four k-points that include Γ, after a search for lower electronic states, which also tries spin in the main method, and in the others if the gap is narrow. A gap is between the last filled and the first empty level there, a defect's included. The smooth cutoff is centred at 570 eV, or 510 eV in HSE06. The film is a bulk cell with no surfaces, whose plane is held at this strain from the same composition's stress-free wurtzite phase (positive is tensile). Its height is free. The cations are in one fixed quasi-random arrangement. Coordinations are Hoppe's effective ones, with their weighted bond lengths. The dopants' and vacancies' sites aren't searched again in the reversed state, so it can differ in energy. Uniform reversal is a climbing elastic band on which the columns of atoms along c are held in step. The atoms are otherwise free. A barrier is its top over the starting state. That top wasn't tested for a second unstable direction, so a lower way may lie beside it. The polarisation is half the charge that a reversal moves along c, by Berry phases. Those phases, and the images' and the reversed state's energies, are at (¼, ¼, ¼). The steepest slope is the field along c at which the band's own path would run downhill throughout. Nothing is relaxed in a field, so it only estimates the intrinsic coercive field. Real films switch by nuclei and moving walls, at lower fields. The free path holds no atoms, and its barrier depends on the cell's size. It was searched with PET-MAD, on which its way between the saddles rests. The other methods have only the saddle that is highest in the main one.", "known_errors": ["The checks against measurements give mean differences, for r²SCAN+rVV10 unless another method is named. Our marks were set beforehand. A value's is in brackets, and changes between compositions or stresses have to be within 50% of their size, with 80% going the right way.", "The polarisation, against the remanent one of AlScN, AlBN, AlYN, AlGdN, GaScN and ZnMgO films: 7% off on 15 values (mark 10%); the changes are 37% off; 6 of 6 go the right way. This met our marks.", "The steepest slope of a uniform reversal's energy against its polarisation, in stress-free cells, against alloy films' coercive fields: 4.0 times as large on 9 values (mark 50%). This missed our marks. In clamped AlScN it's 6 times. Films switch by nuclei and moving walls.", "That slope's relative changes, against those of coercive fields: the changes are 39% off; 12 of 14 go the right way. This met our marks.", "Barriers have no measured values. Other dopants weren't checked, nor the effects of vacancies.", "VASP's r²SCAN+rVV10 differs by 1% on 6 barriers (of 228 meV per formula unit on average).", "In undoped crystals, on 24 barriers (of 409 meV per formula unit on average), the differences from the RPA are 3% for r²SCAN+rVV10, 4% for r²SCAN, 8% for PBEsol, 4% for LDA and 2% for HSE06.", "The free path is searched twice, the second time harder, and the lower sound one is kept. ", "Our DFT code warns that the Berry phases' mesh is coarse, but 2×2×4 k-points changed 7 polarisations by 0.2% at most.", "Another quasi-random arrangement of the dopants changed 12 uniform barriers by 4% on average, and 19 meV per formula unit at most."], "starting_state": {"r²SCAN+rVV10": {"a_A": 3.106, "c_A": 5.212, "c_over_a": 1.678, "mean_u": 0.3719, "least_and_most_buckling_of_a_column_A": [0.6, 0.76], "volume_per_cation_site_A3": 21.78, "by_element": {"Ga": {"coordination": 3.9, "bond_A": 1.921, "bader_charge_e": 1.67}, "Mg": {"coordination": 4.0, "bond_A": 2.004, "bader_charge_e": 1.69}, "Si": {"coordination": 4.0, "bond_A": 1.769, "bader_charge_e": 3.15}, "N": {"coordination": 3.8, "bond_A": 1.906, "bader_charge_e": -1.8}}, "mean_stress_in_the_plane_GPa": -9.4}, "gap_eV": {"r²SCAN+rVV10": 2.31, "HSE06": 3.22}}, "uniform_reversal": {"by the layered hexagonal structure": {"motion": "Each buckled layer flattens, and buckles the other way.", "barrier_meV_per_formula_unit": {"r²SCAN+rVV10": 652.7, "r²SCAN": 638.8, "PBEsol": 620.3, "LDA": 650.2, "HSE06": 651.0}, "polarisation_uC_per_cm2": {"r²SCAN+rVV10": 143.4, "r²SCAN": 142.6, "PBEsol": 142.9, "LDA": 146.0}, "steepest_slope_as_a_field_there_and_back_MV_per_cm": {"r²SCAN+rVV10": [51.2, 51.7], "r²SCAN": [49.8, 51.3], "PBEsol": [49.2, 49.0], "LDA": [52.3, 51.7]}, "reversed_state's_energy_meV_per_formula_unit": {"r²SCAN+rVV10": 2.2, "r²SCAN": 2.2, "PBEsol": 2.2, "LDA": 2.1}, "r²SCAN+rVV10": {"anions'_mean_travel_against_the_cations_A": 1.336, "effective_charge_of_an_anion_over_that_travel_e": -2.92, "images": {"charge_switched_uC_per_cm2": [0.0, 2.3, 12.4, 32.3, 60.9, 98.9, 145.8, 185.5, 221.8, 252.0, 273.6, 284.2, 286.9], "energy_meV_per_formula_unit": [0.0, 6.5, 48.4, 169.9, 365.5, 564.0, 653.2, 587.6, 413.6, 210.1, 70.5, 14.2, 2.2], "largest_force_left_eV_per_A": 0.04}}, "top": {"r²SCAN+rVV10": {"a_A": 3.106, "c_A": 5.192, "c_over_a": 1.672, "mean_u": 0.5058, "least_and_most_buckling_of_a_column_A": [-0.04, -0.02], "volume_per_cation_site_A3": 21.69, "by_element": {"Ga": {"coordination": 3.1, "bond_A": 1.825, "bader_charge_e": 1.69}, "Mg": {"coordination": 3.3, "bond_A": 1.921, "bader_charge_e": 1.7}, "Si": {"coordination": 3.3, "bond_A": 1.698, "bader_charge_e": 3.15}, "N": {"coordination": 3.1, "bond_A": 1.816, "bader_charge_e": -1.81}}, "mean_stress_in_the_plane_GPa": -29.6}, "gap_eV": {"r²SCAN+rVV10": 2.35, "HSE06": 3.18}}}}, "lowest_free_path_found": {"search": "PET-MAD relaxed 10 paths, towards 1 reversed state. The one that was kept, by its r²SCAN+rVV10 top, began as the route by the layered hexagonal structure, taken by single columns. It has 19 high summits in PET-MAD, of which r²SCAN+rVV10 refined 1.", "barrier_meV_per_formula_unit": {"r²SCAN+rVV10": 114.5, "r²SCAN": 107.8, "PBEsol": 108.1, "LDA": 115.7, "HSE06": 104.9}, "r²SCAN+rVV10": {"barrier_eV_per_cell": 5.5, "barrier_over_the_lowest_uniform_one": 0.18, "columns_at_the_top": {"under a fifth of the way": 10, "on their way": 1, "over four fifths of the way": 13}}, "top": {"r²SCAN+rVV10": {"a_A": 3.106, "c_A": 5.331, "c_over_a": 1.716, "mean_u": 0.5182, "least_and_most_buckling_of_a_column_A": [-0.78, 0.81], "volume_per_cation_site_A3": 22.27, "by_element": {"Ga": {"coordination": 3.9, "bond_A": 1.915, "bader_charge_e": 1.68}, "Mg": {"coordination": 3.9, "bond_A": 1.994, "bader_charge_e": 1.69}, "Si": {"coordination": 4.0, "bond_A": 1.76, "bader_charge_e": 3.16}, "N": {"coordination": 3.8, "bond_A": 1.899, "bader_charge_e": -1.8}}, "mean_stress_in_the_plane_GPa": -10.5}, "gap_eV": {"r²SCAN+rVV10": 2.34, "HSE06": 3.24}}}, "changes": {"from": "GaN with Mg on 8.33% of the cation sites and Si on 8.33% of the cation sites, as a (0001) film at 0% biaxial strain", "the barrier to uniform reversal by the layered hexagonal structure, in meV per formula unit": {"r²SCAN+rVV10": 108.9, "r²SCAN": 99.9, "PBEsol": 104.6, "LDA": 112.4, "HSE06": 103.4, "methods_agree_on_the_sign": "yes"}, "the barrier on the lowest free path found, in meV per formula unit": {"r²SCAN+rVV10": 7.0, "r²SCAN": 6.0, "PBEsol": 7.0, "LDA": 7.9, "HSE06": 5.4, "methods_agree_on_the_sign": "yes"}, "the polarisation that reverses by the layered hexagonal structure, in μC/cm²": {"r²SCAN+rVV10": 8.5, "r²SCAN": 8.3, "PBEsol": 8.4, "LDA": 8.8, "methods_agree_on_the_sign": "yes"}}, "r²SCAN+rVV10_structure_at_the_top_by_the_layered_hexagonal_structure": {"cell_A": [[9.318, 0.0, 0.0], [0.0, 10.76, 0.0], [0.0, 0.0, 10.385]], "fractional_positions": {"Ga": "0.0062 0.0004 0.9837; 0.1713 0.2454 0.9846; 0.9971 0.1687 0.2193; 0.1715 0.4227 0.2066; 0.9951 0.9992 0.4580; 0.1683 0.2582 0.4497; 0.9976 0.1643 0.7193; 0.1576 0.4062 0.7249; 0.0003 0.5009 0.9716; 0.1648 0.7545 0.9365; 0.0041 0.6670 0.2165; 0.1697 0.9111 0.2467; 0.0051 0.5018 0.4556; 0.1655 0.7428 0.4956; 0.9965 0.6641 0.7182; 0.1616 0.9223 0.6892; 0.3345 0.9974 0.9858; 0.4936 0.2508 0.9339; 0.3425 0.1705 0.2469; 0.5011 0.4255 0.1927; 0.5017 0.2574 0.4952; 0.3309 0.1599 0.6862; 0.3300 0.4998 0.9100; 0.5031 0.7484 0.9425; 0.5015 0.9093 0.2161; 0.4971 0.7470 0.4837; 0.5034 0.9218 0.7155; 0.8366 0.2598 0.9676; 0.6625 0.1755 0.1839; 0.6637 0.0008 0.4575; 0.8299 0.2427 0.4656; 0.6694 0.1624 0.7463; 0.8348 0.4153 0.6859; 0.6714 0.5050 0.9395; 0.8307 0.7413 0.9870; 0.8296 0.9166 0.1885; 0.6588 0.4993 0.4774; 0.8339 0.7576 0.4601; 0.6763 0.6733 0.6929; 0.8362 0.9155 0.7648", "Mg": "0.3388 0.9974 0.4492; 0.5058 0.4153 0.7277; 0.3337 0.6713 0.7224; 0.6595 0.9998 0.9824", "Si": "0.3381 0.6640 0.2069; 0.3309 0.4990 0.5180; 0.8307 0.4180 0.2457; 0.6648 0.6620 0.2391", "N": "0.9989 0.9952 0.2248; 0.1703 0.2546 0.2263; 0.0020 0.1691 0.4467; 0.1797 0.4273 0.4693; 0.9960 0.0007 0.7227; 0.1646 0.2426 0.7139; 0.9976 0.1692 0.9976; 0.1686 0.4155 0.9651; 0.9910 0.4930 0.2325; 0.1862 0.7409 0.2224; 0.9982 0.6694 0.4423; 0.1612 0.9096 0.4666; 0.9994 0.4990 0.7007; 0.1560 0.7549 0.7163; 0.0080 0.6667 0.9980; 0.1682 0.9154 0.9756; 0.3332 0.0021 0.2287; 0.5013 0.2617 0.2186; 0.3340 0.1733 0.4720; 0.4830 0.4265 0.4765; 0.3332 0.9942 0.7124; 0.5000 0.2408 0.7171; 0.3351 0.1635 0.9672; 0.5001 0.4219 0.9482; 0.3359 0.5126 0.2283; 0.4990 0.7288 0.2256; 0.3328 0.6527 0.4892; 0.5092 0.9044 0.4311; 0.3232 0.4937 0.7059; 0.5112 0.7540 0.7079; 0.3316 0.6646 0.9460; 0.4920 0.9028 0.0064; 0.6672 0.0068 0.2069; 0.8296 0.2650 0.2181; 0.6612 0.1676 0.4691; 0.8312 0.4151 0.4443; 0.6702 0.9969 0.7375; 0.8332 0.2529 0.7211; 0.6674 0.1776 0.9662; 0.8311 0.4255 0.9936; 0.6767 0.5035 0.2327; 0.8196 0.7442 0.2127; 0.6679 0.6657 0.4351; 0.8292 0.9199 0.4851; 0.6744 0.5067 0.6913; 0.8358 0.7486 0.7399; 0.6588 0.6616 0.0032; 0.8395 0.9111 0.9737"}}, "run_times": ["one route's r²SCAN+rVV10 relaxations and elastic bands in our DFT code, with starts and steps from PET-MAD (96 atoms): 1,428 s on 8 vCPUs (AMD EPYC 9755).", "a search for paths with PET-MAD, and its r²SCAN+rVV10 saddles in our DFT code, 2 runs (96 atoms): 2,644 to 6,034 s each on 16 vCPUs (AMD EPYC 9755, Intel Xeon 6975P-C).", "r²SCAN+rVV10 single points in our DFT code, with a search for lower electronic states and Bader charges (96 atoms): 425 s on 8 vCPUs (AMD EPYC 9755).", "the phases, bands and saddle relaxed again in r²SCAN, in our DFT code, with steps from PET-MAD (96 atoms): 904 s on 8 vCPUs (AMD EPYC 9755).", "r²SCAN single points in our DFT code, with a search for lower electronic states (96 atoms): 116 s on 8 vCPUs (AMD EPYC 9755).", "the phases, bands and saddle relaxed again in PBEsol, in our DFT code, with steps from PET-MAD (96 atoms): 617 s on 8 vCPUs (AMD EPYC 9755).", "PBEsol single points in our DFT code, with a search for lower electronic states (96 atoms): 89 s on 8 vCPUs (AMD EPYC 9755).", "the phases, bands and saddle relaxed again in LDA, in our DFT code, with steps from PET-MAD (96 atoms): 832 s on 8 vCPUs (AMD EPYC 9755).", "LDA single points in our DFT code, with a search for lower electronic states (96 atoms): 92 s on 8 vCPUs (AMD EPYC 9755).", "HSE06 single points in our DFT code, with a search for lower electronic states (96 atoms): 30 s on one H100.", "r²SCAN+rVV10 single points in our DFT code, with a search for lower electronic states and Berry phases (96 atoms): 209 s on 8 vCPUs (AMD EPYC 9755).", "r²SCAN single points in our DFT code, with a search for lower electronic states and Berry phases (96 atoms): 206 s on 8 vCPUs (AMD EPYC 9755).", "PBEsol single points in our DFT code, with a search for lower electronic states and Berry phases (96 atoms): 184 s on 8 vCPUs (AMD EPYC 9755).", "LDA single points in our DFT code, with a search for lower electronic states and Berry phases (96 atoms): 134 s on 8 vCPUs (AMD EPYC 9755)."]}